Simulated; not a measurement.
{"formula": "CuPdSbSe3", "space_group": "P2_12_12_1", "property": "electric field gradients and quadrupole couplings", "method": {"name": "r²SCAN", "program": "dft", "known_error": "In our tests on 74 crystals, 83 quadrupole couplings of various elements lay typically 10% from the measured ones, and within 25% four times in five, though small ones can be far off."}, "notes": ["The gradients are for atoms at rest. Vzz is the tensor's principal value of largest size. A coupling is the size of eQVzz/h, for the isotope's tabulated quadrupole moment Q (Stone, IAEA, INDC(NDS)-0833, 2021). A site's number counts its element's sites in the structure's order.", "Spin–orbit coupling is left out, which can move the gradients at and beside Sb. In our tests it moved some heavy elements' by next to nothing, and Bi's in Bi₂Se₃ by over half.", "The remaining notes are on the crystal's structure and ground state.", "r²SCAN puts Cu's and Ag's filled d levels too high, so such a compound's gap is typically 0.6 to 1.1 eV too narrow, and can close."], "caution": "Some of these results are doubtful; see the notes after them.", "structure": {"cell": {"a": 5.195, "b": 7.931, "c": 13.363}, "sites": [["Cu", "4a", 0.0316, 0.1141, 0.4377], ["Pd", "4a", 0.009, 0.6344, 0.7503], ["Sb", "4a", 0.0531, 0.1247, 0.1314], ["Se", "4a", 0.2192, 0.1339, 0.9138], ["Se", "4a", 0.2316, 0.6303, 0.9155], ["Se", "4a", 0.2504, 0.6183, 0.2039]], "relaxed_in": "r²SCAN", "starting_structure": "a calculated one from the Open Quantum Materials Database"}, "values": {"sites": {"Cu": {"Vzz_1e21_V_per_m2": 2.22, "asymmetry": 0.59, "Vzz_axis": "at 80° to its shortest bond (to Se)", "isotope": "63Cu", "quadrupole_coupling_size_MHz": 11.8, "highest_NQR_line_MHz": 6.23}, "Pd": {"Vzz_1e21_V_per_m2": null}, "Sb": {"Vzz_1e21_V_per_m2": -20.1, "asymmetry": 0.38, "isotope": "121Sb", "quadrupole_coupling_size_MHz": 264, "highest_NQR_line_MHz": 77.2}, "Se1": {"Vzz_1e21_V_per_m2": -20.8, "asymmetry": 0.65}, "Se2": {"Vzz_1e21_V_per_m2": -18.8, "asymmetry": 0.85}, "Se3": {"Vzz_1e21_V_per_m2": -7.0, "asymmetry": 0.44}}}, "ground_state": {"method": "r²SCAN", "program": "dft", "energy_above_hull_meV_per_atom": 0, "magnetic_order": "none"}, "notes_on_the_results": {"notes": ["In 10²¹ V/m², Vzz comes out as −1.41 (asymmetry 0.80) at Pd. That isn't given as a value, since it's what is left of large parts that cancel, on which our codes have disagreed.", "By Löwdin's projections, Cu's d orbitals hold 9.76 electrons, and dxy + dx²−y² − (dxz + dyz)/2 − dz² is +0.01, with z along the axis of Vzz. These counts move charge from anions to cations, so they compare only between sites with like neighbours, and to about 0.03 electron. A positive imbalance makes Vzz more positive, but uneven p orbitals, which aren't counted, often outweigh it.", "Where the asymmetry is near 1, Vzz's sign and axis say little."]}, "run_times": {"this_property": ["r²SCAN single point with electric field gradients (24 atoms, 105 k-points): 35 s on 16 vCPUs (AMD EPYC).", "r²SCAN single point (24 atoms, 105 k-points): 51 s on 16 vCPUs (AMD EPYC).", "Together these used 23 vCPU-minutes."]}}